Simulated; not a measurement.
{"formula": "CaMgSi", "space_group": "Pnma", "property": "point defect", "of": {"defect": "Li on Mg's site"}, "method": {"name": "HSE06 supercell at one k-point, with the atoms held where r²SCAN left them after a search in PBEsol, and corrected for its size", "program": "VASP 6.6.1, with our DFT code for the band gap and the permittivities, and pydefect 0.10.1 for the correction", "known_error": "Only two deep acceptors' levels were checked, which were 0.06 and 0.13 eV deeper than measured."}, "notes": ["Only the nearest neighbours are listed, so longer bonds may be left out.", "A shallow level's depth isn't the hybrid's own, since the model takes its mass and permittivity from the study in r²SCAN."], "caution": "Some of these results are doubtful; see the notes after them.", "structure": {"cell": {"a": 7.473, "b": 4.426, "c": 8.272}, "sites": [["Ca", "4c", 0.0189, 0.25, 0.1811], ["Mg", "4c", 0.1435, 0.25, 0.5639], ["Si", "4c", 0.271, 0.25, 0.8861]], "relaxed_in": "r²SCAN", "starting_structure": "a measured one from the Crystallography Open Database"}, "values": {"host_band_gap_eV": 0.29, "stable_charges": [0, -1], "transition_levels": [{"charges": "0/-1", "above_valence_band_eV": 0.0, "below_conduction_band_eV": 0.29, "kind": "shallow acceptor"}]}, "ground_state": {"method": "r²SCAN", "program": "our DFT code", "energy_above_hull_meV_per_atom": 0, "magnetic_order": "none"}, "notes_on_the_results": {"notes": ["Charges from +1 to −1 were calculated, in a supercell of 48 atoms whose images lie 11.1 Å apart. There, at one mean-value k-point, away from Γ, VASP relaxed six defect structures with PBEsol, and then, with r²SCAN, the best at each charge that the defect held. A relaxation stops, often at its first step in the second functional, once it is predicted to gain under 4 meV more in the first or 8 meV in the second, and that gain is counted. One that runs out of steps may have up to 50 meV left. The size correction (after Kumagai and Oba) uses a static permittivity of 24 to 28 by axis, from our DFT code's perturbation theory with r²SCAN. That functional gives this crystal a direct gap of only 0.18 eV, so the permittivity is a rough one, from a coarse k-mesh that avoids the points of high symmetry.", "VASP then ran HSE06 on two of the defect's structures and on the perfect cell, with the atoms held. Those are the states that were stable in r²SCAN or might become so, and the hybrid hasn't tested any other charge. The valence-band top is the perfect cell's highest level, moved by r²SCAN's step from its k-point to the true top, and the gap of 0.3 eV is HSE06's by our DFT code.", "As the Fermi level rises through the gap, the defect's charge goes from 0 to −1. (0/−1) is shallow: no deeper state of its hole was found, and a hydrogen-like model with a calculated band mass of 0.32 free-electron masses binds it by under 0.01 eV. No positive state was found to be stable in the gap.", "Counting from the valence-band top, the study from r²SCAN's energies, in the same gap, has (0/−1) shallow, under 0.01 eV from the valence-band top by a hydrogen-like model.", "At a charge of −1, it has 4 Si at 2.73 to 2.86 Å, 2 Mg at 3.21 to 3.24 Å and 3 Ca at 3.23 Å, where Mg had 4 Si at 2.73 to 2.83 Å, 2 Mg at 3.26 Å and 3 Ca at 3.29 Å.", "In HSE06 some of the charge is in a band at a charge of 0, so that state is left out.", "These further numbers aren't settled. A state at a charge of 0 isn't counted, since some of the charge is in a band. If it is counted, then by HSE06's own states, at 0 and −1, (0/−1) lies 0.08 eV inside the valence band. The energy of so spread a hole depends on the cell. At its one k-point, the perfect crystal's highest filled level lies 0.34 eV below the valence-band top, and the hole gains up to 0.12 eV by exchange with itself.", "The remaining notes are on the crystal's structure and ground state.", "Learned potentials relaxed some other structures of this formula and put them higher, and DFT didn't calculate them, so one may still be lower.", "In r²SCAN, a gap as narrow as this crystal's is often half the real one, or less."]}, "run_times": {"this_property": ["Our DFT code, r²SCAN single point (12 atoms, 45 k-points): 5 s on 4 vCPUs (AMD EPYC).", "Our DFT code, HSE06 single point with band energies, 3 runs (12 atoms, 54 k-points): from 68 s (bands at 2 k-points) to 87 s (bands at 4 k-points) on 16 vCPUs (AMD EPYC), summing to 3.8 min.", "Our DFT code, r²SCAN single point with band energies (12 atoms, 72 k-points, bands at 4 k-points): 8 s on 4 vCPUs (AMD EPYC).", "Our DFT code, r²SCAN DFPT permittivity and Born charges with their ground state (12 atoms, 45 k-points): 84 s on 16 vCPUs (AMD EPYC).", "Our DFT code, r²SCAN DFPT Γ-point phonons with their ground state (12 atoms, 45 k-points): 5.2 min on 16 vCPUs (AMD EPYC).", "pydefect, finite-size charge corrections, 6 runs: 2 to 3 s each on 4 vCPUs, summing to 13 s.", "Its runs, timed or not, include those on the perfect crystal, and the semilocal search for the defect's structures."]}}